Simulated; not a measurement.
{"formula": "BaAuBi", "space_group": "P6_3/mmc", "property": "relaxed structure and formation energy", "method": {"name": "r²SCAN+rVV10", "program": "our DFT code", "known_error": "On compounds with a large volume per atom in our tests, it missed measured formation enthalpies by 0.06 eV per atom and volumes by 1.7% on average. Its competing phases and elements may have used one too. Put on one zero, their energies agreed within 0.13 meV per atom in nine of ten, but about one magnetic run in fifty ended in another state."}, "notes": ["A learned potential took the relaxation's first steps, and DFT finished it. No distortion of lower symmetry was looked for, except any that an order of spins or orbitals brings, so the crystal may be unstable against one.", "The values with spin–orbit coupling rest on a further run, with no atom moved. All the others leave it out. In our tests on six compounds, our DFT code and VASP differed by 0.01 eV per atom on average in the coupling's effect on the formation energy.", "The hull is built from a list of measured and predicted phases of these elements, in the same method. Most of those were relaxed by a learned potential and then loosely by DFT, which in a few left the potential's cell as it was.", "In our tests the cohesive energies of 22 transition metals missed by 0.4 eV per atom on average, and a compound carries its elements' errors in proportion.", "Without spin–orbit coupling, which lowers free atoms of Tl, Pb, Bi and Po, the cohesive energy is too high.", "The states at the Fermi level are averaged over about 0.1 eV.", "The formation energy is relative to bcc Ba, fcc Au and rhombohedral Bi."], "caution": "Some of these results are doubtful; see the notes after them.", "values": {"formation_energy_eV_per_atom": -0.918, "energy_above_hull_meV_per_atom": 0, "cohesive_energy_eV_per_atom": 3.78, "band_gap_eV": 0.0, "states_at_fermi_level_per_eV_per_atom": 0.04, "unenhanced_sommerfeld_coefficient_mJ_per_K2_per_mol_of_atoms": 0.09, "density_g_per_cm3": 9.33, "volume_Å3_per_atom": 32.24, "magnetic_order": "none", "formation_energy_with_spin_orbit_eV_per_atom": -0.899, "band_gap_with_spin_orbit_eV": 0.0, "states_at_fermi_level_with_spin_orbit_per_eV_per_atom": 0.04, "dimensions_of_bonding": 3, "is_polar": false, "nearest_neighbours_Å": {"Au–Bi": 2.83, "Ba–Bi": 3.66}, "neighbours": {"Ba": "6 Bi at 3.66 Å and 6 Au at 3.66 Å", "Au": "3 Bi at 2.83 Å and 6 Ba at 3.66 Å", "Bi": "3 Au at 2.83 Å and 6 Ba at 3.66 Å"}, "lowest_mixture_of_other_formulas": [{"formula": "Ba3Au4Bi2", "space_group": "C2/m", "share_of_atoms": 0.643, "formation_energy_eV_per_atom": -0.825, "structure_is_from": "Alexandria"}, {"formula": "Ba2Bi3", "space_group": "Immm", "share_of_atoms": 0.238, "formation_energy_eV_per_atom": -0.952, "structure_is_from": "the Materials Project"}, {"formula": "BaAu2Bi2", "space_group": "P2_1/m", "share_of_atoms": 0.119, "formation_energy_eV_per_atom": -0.57, "structure_is_by_analogy": true}], "energy_above_that_mixture_meV_per_atom": -93}, "measured": ["Measured: volume 31.84 Å³/atom (diffraction)."], "structure": {"cell": {"a": 4.906, "c": 9.28}, "sites": [["Ba", "2a", 0, 0, 0], ["Au", "2c", "1/3", "2/3", 0.25], ["Bi", "2d", "1/3", "2/3", 0.75]], "relaxed_in": "r²SCAN+rVV10", "before_relaxation": {"source": "a calculated one from the Open Quantum Materials Database", "space_group": "P6_3/mmc", "cell": {"a": 4.975, "c": 9.433}, "sites": [["Ba", "2a", 0, 0, 0], ["Au", "2c", "1/3", "2/3", 0.25], ["Bi", "2d", "1/3", "2/3", 0.75]]}}, "notes_on_the_results": {"notes": ["Learned potentials relaxed some other structures of this formula and put them higher, and DFT didn't calculate them, so one may still be lower. Of those with another symmetry than this one, the nearest is in space group F-43m, and is estimated to lie about 140 meV per atom higher.", "The relaxed crystal is itself among the listed phases.", "No lower state came from starting with parallel spins.", "It has no gap, as the valence and conduction bands overlap, by at least 0.24 eV.", "With spin–orbit coupling it has no gap, as the valence and conduction bands overlap by at least 0.12 eV. Without it there is none, as they overlap by at least 0.24 eV. The two overlaps come from different k-points, so a change in them needn't all be the coupling's."]}, "run_times": {"relaxation_and_ground_state": ["The learned potential PET-MAD, first guess at the structure, which DFT may not use (6 atoms): 11 s on 4 vCPUs (Intel Xeon).", "Our DFT code, r²SCAN+rVV10 single point, 6 runs (6 atoms): from 9 s (196 k-points, light settings) to 22 s (600 k-points) on 4 vCPUs (AMD EPYC), summing to 84 s.", "Our DFT code, r²SCAN+rVV10 relaxation (6 atoms, 108 k-points, 5 steps): 18 s on 4 vCPUs (AMD EPYC).", "Our DFT code, r²SCAN+rVV10 single point with band energies, 2 runs (6 atoms, 320 k-points): 10 s (bands at 114 k-points) and 10 s (bands at 309 k-points) on 16 vCPUs (AMD EPYC).", "Our DFT code, r²SCAN+rVV10 single point with band energies, 2 runs (6 atoms, 320 k-points): 12 s (bands at 15 k-points) and 14 s (bands at 39 k-points) on 4 vCPUs (AMD EPYC).", "Our DFT code, r²SCAN+rVV10 single point with density of states (6 atoms, 144 k-points, 1,152-point k-mesh for the density of states): 22 s on 4 vCPUs (AMD EPYC).", "Our DFT code, r²SCAN+rVV10+SOC single point with density of states (6 atoms, 144 k-points, 1,152-point k-mesh for the density of states): 48 s on 16 vCPUs (AMD EPYC).", "Our DFT code, r²SCAN+rVV10+SOC single point with band energies (6 atoms, 144 k-points, bands at 10 k-points): 10 s on 16 vCPUs (AMD EPYC).", "Together these used 32 vCPU-minutes."]}}